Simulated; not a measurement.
{"formula": "HoWB4", "space_group": "Pbam", "property": "elastic stiffness", "method": {"name": "r²SCAN, from the stresses under strains of about 1% with the atoms relaxed, at 0 K", "program": "our DFT code", "known_error": "In our tests of r²SCAN on semiconductors and insulators without moments, the bulk modulus was typically 6% from the measured one (167 crystals), and the shear modulus 4%, mostly too high (57)."}, "notes": ["The constants are the independent ones, in Voigt's notation, with x along a and y in the plane of a and b.", "The first three moduli are a polycrystal's, as Hill's means of Reuss's and Voigt's bounds, and they give the sound speeds and the Debye temperature. The hydrostatic bulk modulus is a single crystal's, in the limit of zero pressure. The minimum conductivity is Cahill's estimate of what vibrations alone would carry in the same solid fully disordered, at high temperature, and isn't the crystal's.", "An elastically stable crystal can still have unstable vibrations.", "With 4f held in the core, any softening from those electrons' order or their response to a strain is left out. In our tests on 19 such crystals of trivalent lanthanides, eight of them elements, the bulk modulus was typically 4% from the measured one.", "The values leave out spin–orbit coupling.", "The remaining notes are on the crystal's structure and ground state.", "Ho is calculated as trivalent, with its 4f electrons held in the core, so their moment and levels are left out. Its PAW file is pslibrary's, regenerated with an added f projector that was set by agreement with VASP.", "In an intermetallic compound, boride, carbide or silicide of a transition metal, the gap in r²SCAN can be too wide as well as too narrow.", "The ground state's values with spin–orbit coupling are our DFT code's without it, plus the changes that VASP finds in r²SCAN, since our DFT code can't add it with our PAW files that hold 4f electrons in the core."], "values": {"bulk_modulus_GPa": 233, "shear_modulus_GPa": 208, "young_modulus_GPa": 482, "poisson_ratio": 0.16, "elastically_stable": true, "elastic_constants_GPa": {"C11": 514, "C12": 93.0, "C13": 105, "C22": 509, "C23": 115, "C33": 453, "C44": 218, "C55": 216, "C66": 224}, "density_g_per_cm3": 10.3, "hydrostatic_bulk_modulus_GPa": 233, "bulk_modulus_bounds_GPa": [233, 234], "shear_modulus_bounds_GPa": [208, 209], "universal_anisotropy_index": 0.04, "bulk_over_shear_modulus": 1.12, "young_moduli_along_x_y_z_GPa": [480, 471, 412], "linear_compressibilities_along_x_y_z_per_TPa": [1.38, 1.36, 1.54], "longitudinal_sound_speed_km_per_s": 7.03, "transverse_sound_speed_km_per_s": 4.49, "mean_sound_speed_km_per_s": 4.93, "debye_temperature_K": 671, "minimum_lattice_thermal_conductivity_W_per_m_K": 1.9}, "structure": {"cell": {"a": 6.009, "b": 11.61, "c": 3.608}, "sites": [["Ho", "4g", 0.1275, 0.1493, 0], ["W", "4g", 0.1303, 0.4159, 0], ["B", "4h", 0.0236, 0.6935, 0.5], ["B", "4h", 0.114, 0.5475, 0.5], ["B", "4h", 0.1335, 0.9681, 0.5], ["B", "4h", 0.213, 0.8136, 0.5]], "relaxed_in": "r²SCAN", "starting_structure": "a calculated one from the Materials Project"}, "ground_state": {"method": "r²SCAN", "program": "our DFT code", "energy_above_hull_meV_per_atom": 0, "magnetic_order_without_4f_moments": "none"}, "run_times": {"this_property": ["Our DFT code, r²SCAN relaxation in a fixed cell for the elastic constants, 6 runs (24 atoms, 1,254 k-points): from 2.9 min (5 steps) to 5.0 min (6 steps) on 16 vCPUs (AMD EPYC), summing to 23 min."]}}